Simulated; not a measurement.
{"material": "amorphous B₁O₀.₆N₀.₆ on GaN", "family": "amorphous insulators on GaN and silicon carbide", "design": {"channel": "GaN", "host": "B", "guest": null, "share": 0.2, "nitrogen": 0.5}, "what": "one periodic stack of amorphous B₁O₀.₆N₀.₆ and GaN(0001), with two interfaces", "formula": "Ga120B69H18N165O45", "method": "Quenched from the melt with the learned potential PET-MAD, and partly relaxed in r²SCAN with the channel's inner planes held. The barriers use this stack's line-up, HSE06 edges for the channel, and dielectric-dependent PBE0 edges for the vibrating glass. The channel is two mirrored halves, whose backs are capped with hydrogen and face each other across a gap.", "check_against_measurements": {"summary": "Barriers for holes were compared with 18 photoemission values from three groups, mostly of simple oxides on GaN. A change of insulator within one group's values was 0.63 eV off, against 1.03 eV for predicting no change, but among the metal oxides alone it was hardly better than predicting no change. Barriers for electrons failed the same check (1.6 eV off, no better than no change), and oxynitrides, the interface's own dipole and the other properties are unchecked.", "properties": {"barrier for holes": {"bar": "missed, with an error in a change of 0.63 eV, where 0.5 was allowed and predicting no change gives 1.03", "least_change_taken_as_resolved": "0.65 eV"}}, "failed": {"barrier for electrons": "an error in a change of 1.63 eV, against a bar of 0.50 and 1.60 for predicting no change"}}, "known_limit": "Against 12 measured cases on GaN and SiC, ten of this method's conduction edges were within about 0.8 eV, as often high as low. MgO's was about 3 eV too low, and that of an oxide of Al and Ti 1.5 eV too high. So a change in the barrier for electrons between insulators was no better than predicting none.", "caveats": ["By our own rule, a cell is partly crystallised if its cations' strongest Bragg peak is over half a perfect crystal's. Glassy ones have 0.15 to 0.4 of it, and some lie between.", "The hybrid's gaps of these glasses can miss those of real films by about 2 eV either way. Silica's is 9.9 eV against a measured 8.9 (Afanas'ev and Stesmans, 2000), and MgO's barriers on GaN are 2.3 eV for holes and 0.1 for electrons, against a measured 1.2 and 2.8 (Supardan and colleagues, 2019)."], "quench_ps": 13.8, "partly_crystallised": false, "strongest_bragg_peak_of_the_cations": 0.116, "barriers_ev": {"electrons": null, "holes": null}, "r2scan_gap_at_one_k_point_ev": 0.122, "largest_force_left_ev_angstrom": 0.04, "structure_from_learned_potential": {"lattice_angstrom": [[9.567, 5.524, 0.0], [-9.567, 5.524, 0.0], [0.0, 0.0, 47.604]], "sites_fractional": [["Ga", 0.9985, 0.4938, 0.5848], ["Ga", 0.1663, 0.8273, 0.591], ["Ga", 0.9898, 0.9906, 0.592], ["Ga", 0.1622, 0.3351, 0.5899], ["Ga", 0.3433, 0.6679, 0.5873], ["Ga", 0.3322, 0.1619, 0.5913], ["Ga", 0.4887, 0.4867, 0.5869], ["Ga", 0.6444, 0.8165, 0.589], ["Ga", 0.4958, 0.9975, 0.586], ["Ga", 0.6615, 0.3329, 0.586], ["Ga", 0.8321, 0.6544, 0.5881], ["Ga", 0.8164, 0.1587, 0.5907], ["N", 0.1701, 0.6637, 0.5764], ["N", 0.3263, 0.9938, 0.5752], ["N", 0.1596, 0.1612, 0.5801], ["N", 0.3271, 0.4965, 0.5743], ["N", 0.4977, 0.8367, 0.5722], ["N", 0.492, 0.3241, 0.5739], ["N", 0.6625, 0.658, 0.5777], ["N", 0.821, 0.9895, 0.5795], ["N", 0.6593, 0.1648, 0.5748], ["N", 0.8327, 0.4947, 0.5734], ["N", 0.9991, 0.8311, 0.5769], ["N", 0.9878, 0.3192, 0.5756], ["Ga", 0.1683, 0.668, 0.5347], ["Ga", 0.3321, 0.9994, 0.5346], ["Ga", 0.1664, 0.1659, 0.5362], ["Ga", 0.3321, 0.4995, 0.5339], ["Ga", 0.4998, 0.834, 0.5326], ["Ga", 0.4983, 0.3313, 0.5338], ["Ga", 0.6664, 0.6656, 0.535], ["Ga", 0.8321, 0.999, 0.5358], ["Ga", 0.6663, 0.1666, 0.534], ["Ga", 0.8331, 0.4997, 0.5332], ["Ga", 0.0011, 0.8339, 0.5353], ["Ga", 0.9984, 0.3306, 0.5345], ["N", 0.0, 0.5, 0.5214], ["N", 0.1667, 0.8333, 0.5214], ["N", 0.0, 0.0, 0.5214], ["N", 0.1667, 0.3333, 0.5214], ["N", 0.3333, 0.6667, 0.5214], ["N", 0.3333, 0.1667, 0.5214], ["N", 0.5, 0.5, 0.5214], ["N", 0.6667, 0.8333, 0.5214], ["N", 0.5, 0.0, 0.5214], ["N", 0.6667, 0.3333, 0.5214], ["N", 0.8333, 0.6667, 0.5214], ["N", 0.8333, 0.1667, 0.5214], ["Ga", 0.0, 0.5, 0.4803], ["Ga", 0.1667, 0.8333, 0.4803], ["Ga", 0.0, 0.0, 0.4803], ["Ga", 0.1667, 0.3333, 0.4803], ["Ga", 0.3333, 0.6667, 0.4803], ["Ga", 0.3333, 0.1667, 0.4803], ["Ga", 0.5, 0.5, 0.4803], ["Ga", 0.6667, 0.8333, 0.4803], ["Ga", 0.5, 0.0, 0.4803], ["Ga", 0.6667, 0.3333, 0.4803], ["Ga", 0.8333, 0.6667, 0.4803], ["Ga", 0.8333, 0.1667, 0.4803], ["N", 0.1667, 0.6667, 0.4668], ["N", 0.3333, 1.0, 0.4668], ["N", 0.1667, 0.1667, 0.4668], ["N", 0.3333, 0.5, 0.4668], ["N", 0.5, 0.8333, 0.4668], ["N", 0.5, 0.3333, 0.4668], ["N", 0.6667, 0.6667, 0.4668], ["N", 0.8333, 1.0, 0.4668], ["N", 0.6667, 0.1667, 0.4668], ["N", 0.8333, 0.5, 0.4668], ["N", 0.0, 0.8333, 0.4668], ["N", 1.0, 0.3333, 0.4668], ["Ga", 0.1667, 0.6667, 0.4257], ["Ga", 0.3333, 1.0, 0.4257], ["Ga", 0.1667, 0.1667, 0.4257], ["Ga", 0.3333, 0.5, 0.4257], ["Ga", 0.5, 0.8333, 0.4257], ["Ga", 0.5, 0.3333, 0.4257], ["Ga", 0.6667, 0.6667, 0.4257], ["Ga", 0.8333, 1.0, 0.4257], ["Ga", 0.6667, 0.1667, 0.4257], ["Ga", 0.8333, 0.5, 0.4257], ["Ga", 0.0, 0.8333, 0.4257], ["Ga", 1.0, 0.3333, 0.4257], ["N", 0.0, 0.5, 0.4123], ["N", 0.1667, 0.8333, 0.4123], ["N", 0.0, 0.0, 0.4123], ["N", 0.1667, 0.3333, 0.4123], ["N", 0.3333, 0.6667, 0.4123], ["N", 0.3333, 0.1667, 0.4123], ["N", 0.5, 0.5, 0.4123], ["N", 0.6667, 0.8333, 0.4123], ["N", 0.5, 0.0, 0.4123], ["N", 0.6667, 0.3333, 0.4123], ["N", 0.8333, 0.6667, 0.4123], ["N", 0.8333, 0.1667, 0.4123], ["Ga", 0.0, 0.5, 0.3712], ["Ga", 0.1667, 0.8333, 0.3712], ["Ga", 0.0, 0.0, 0.3712], ["Ga", 0.1667, 0.3333, 0.3712], ["Ga", 0.3333, 0.6667, 0.3712], ["Ga", 0.3333, 0.1667, 0.3712], ["Ga", 0.5, 0.5, 0.3712], ["Ga", 0.6667, 0.8333, 0.3712], ["Ga", 0.5, 0.0, 0.3712], ["Ga", 0.6667, 0.3333, 0.3712], ["Ga", 0.8333, 0.6667, 0.3712], ["Ga", 0.8333, 0.1667, 0.3712], ["N", 0.1667, 0.6667, 0.3577], ["N", 0.3333, 1.0, 0.3577], ["N", 0.1667, 0.1667, 0.3577], ["N", 0.3333, 0.5, 0.3577], ["N", 0.5, 0.8333, 0.3577], ["N", 0.5, 0.3333, 0.3577], ["N", 0.6667, 0.6667, 0.3577], ["N", 0.8333, 1.0, 0.3577], ["N", 0.6667, 0.1667, 0.3577], ["N", 0.8333, 0.5, 0.3577], ["N", 0.0, 0.8333, 0.3577], ["N", 1.0, 0.3333, 0.3577], ["H", 0.3333, 1.0, 0.3363], ["H", 0.1667, 0.1667, 0.3363], ["H", 0.3333, 0.5, 0.3363], ["H", 0.5, 0.8333, 0.3363], ["H", 0.6667, 0.6667, 0.3363], ["H", 0.6667, 0.1667, 0.3363], ["H", 0.8333, 0.5, 0.3363], ["H", 0.0, 0.8333, 0.3363], ["H", 1.0, 0.3333, 0.3363], ["Ga", 0.0058, 0.5042, 0.0017], ["Ga", 0.1708, 0.8336, 0.0029], ["Ga", 0.9965, 0.9944, 0.999], ["Ga", 0.1671, 0.3297, 0.0064], ["Ga", 0.3319, 0.6664, 0.9992], ["Ga", 0.3355, 0.1578, 0.9995], ["Ga", 0.5051, 0.5018, 0.9963], ["Ga", 0.6689, 0.834, 0.9998], ["Ga", 0.5018, 0.9955, 0.0019], ["Ga", 0.6784, 0.332, 0.9999], ["Ga", 0.8275, 0.6579, 0.9977], ["Ga", 0.8314, 0.1546, 0.0012], ["N", 0.1695, 0.666, 0.0159], ["N", 0.3369, 0.9987, 0.0157], ["N", 0.1675, 0.1622, 0.0125], ["N", 0.3364, 0.4983, 0.0111], ["N", 0.5002, 0.827, 0.0142], ["N", 0.504, 0.3322, 0.0098], ["N", 0.666, 0.6644, 0.0122], ["N", 0.8361, 0.9947, 0.0151], ["N", 0.6671, 0.1631, 0.0142], ["N", 0.8361, 0.4991, 0.0149], ["N", 0.9968, 0.8271, 0.0117], ["N", 0.9994, 0.3305, 0.0126], ["Ga", 0.1673, 0.6668, 0.0558], ["Ga", 0.3341, 0.9998, 0.0557], ["Ga", 0.1664, 0.1638, 0.055], ["Ga", 0.3362, 0.5025, 0.0546], ["Ga", 0.5003, 0.8325, 0.0547], ["Ga", 0.5011, 0.3336, 0.0533], ["Ga", 0.6672, 0.6669, 0.0537], ["Ga", 0.8333, 0.9988, 0.0552], ["Ga", 0.6661, 0.1663, 0.055], ["Ga", 0.8335, 0.5005, 0.055], ["Ga", 0.9986, 0.8316, 0.0539], ["Ga", 0.9981, 0.3331, 0.0552], ["N", 0.0, 0.5, 0.068], ["N", 0.1667, 0.8333, 0.068], ["N", 0.0, 0.0, 0.068], ["N", 0.1667, 0.3333, 0.068], ["N", 0.3333, 0.6667, 0.068], ["N", 0.3333, 0.1667, 0.068], ["N", 0.5, 0.5, 0.068], ["N", 0.6667, 0.8333, 0.068], ["N", 0.5, 0.0, 0.068], ["N", 0.6667, 0.3333, 0.068], ["N", 0.8333, 0.6667, 0.068], ["N", 0.8333, 0.1667, 0.068], ["Ga", 0.0, 0.5, 0.1091], ["Ga", 0.1667, 0.8333, 0.1091], ["Ga", 0.0, 0.0, 0.1091], ["Ga", 0.1667, 0.3333, 0.1091], ["Ga", 0.3333, 0.6667, 0.1091], ["Ga", 0.3333, 0.1667, 0.1091], ["Ga", 0.5, 0.5, 0.1091], ["Ga", 0.6667, 0.8333, 0.1091], ["Ga", 0.5, 0.0, 0.1091], ["Ga", 0.6667, 0.3333, 0.1091], ["Ga", 0.8333, 0.6667, 0.1091], ["Ga", 0.8333, 0.1667, 0.1091], ["N", 0.1667, 0.6667, 0.1226], ["N", 0.3333, 1.0, 0.1226], ["N", 0.1667, 0.1667, 0.1226], ["N", 0.3333, 0.5, 0.1226], ["N", 0.5, 0.8333, 0.1226], ["N", 0.5, 0.3333, 0.1226], ["N", 0.6667, 0.6667, 0.1226], ["N", 0.8333, 1.0, 0.1226], ["N", 0.6667, 0.1667, 0.1226], ["N", 0.8333, 0.5, 0.1226], ["N", 0.0, 0.8333, 0.1226], ["N", 1.0, 0.3333, 0.1226], ["Ga", 0.1667, 0.6667, 0.1637], ["Ga", 0.3333, 1.0, 0.1637], ["Ga", 0.1667, 0.1667, 0.1637], ["Ga", 0.3333, 0.5, 0.1637], ["Ga", 0.5, 0.8333, 0.1637], ["Ga", 0.5, 0.3333, 0.1637], ["Ga", 0.6667, 0.6667, 0.1637], ["Ga", 0.8333, 1.0, 0.1637], ["Ga", 0.6667, 0.1667, 0.1637], ["Ga", 0.8333, 0.5, 0.1637], ["Ga", 0.0, 0.8333, 0.1637], ["Ga", 1.0, 0.3333, 0.1637], ["N", 0.0, 0.5, 0.1771], ["N", 0.1667, 0.8333, 0.1771], ["N", 0.0, 0.0, 0.1771], ["N", 0.1667, 0.3333, 0.1771], ["N", 0.3333, 0.6667, 0.1771], ["N", 0.3333, 0.1667, 0.1771], ["N", 0.5, 0.5, 0.1771], ["N", 0.6667, 0.8333, 0.1771], ["N", 0.5, 0.0, 0.1771], ["N", 0.6667, 0.3333, 0.1771], ["N", 0.8333, 0.6667, 0.1771], ["N", 0.8333, 0.1667, 0.1771], ["Ga", 0.0, 0.5, 0.2182], ["Ga", 0.1667, 0.8333, 0.2182], ["Ga", 0.0, 0.0, 0.2182], ["Ga", 0.1667, 0.3333, 0.2182], ["Ga", 0.3333, 0.6667, 0.2182], ["Ga", 0.3333, 0.1667, 0.2182], ["Ga", 0.5, 0.5, 0.2182], ["Ga", 0.6667, 0.8333, 0.2182], ["Ga", 0.5, 0.0, 0.2182], ["Ga", 0.6667, 0.3333, 0.2182], ["Ga", 0.8333, 0.6667, 0.2182], ["Ga", 0.8333, 0.1667, 0.2182], ["N", 0.1667, 0.6667, 0.2317], ["N", 0.3333, 1.0, 0.2317], ["N", 0.1667, 0.1667, 0.2317], ["N", 0.3333, 0.5, 0.2317], ["N", 0.5, 0.8333, 0.2317], ["N", 0.5, 0.3333, 0.2317], ["N", 0.6667, 0.6667, 0.2317], ["N", 0.8333, 1.0, 0.2317], ["N", 0.6667, 0.1667, 0.2317], ["N", 0.8333, 0.5, 0.2317], ["N", 0.0, 0.8333, 0.2317], ["N", 1.0, 0.3333, 0.2317], ["H", 0.3333, 1.0, 0.2531], ["H", 0.1667, 0.1667, 0.2531], ["H", 0.3333, 0.5, 0.2531], ["H", 0.5, 0.8333, 0.2531], ["H", 0.6667, 0.6667, 0.2531], ["H", 0.6667, 0.1667, 0.2531], ["H", 0.8333, 0.5, 0.2531], ["H", 0.0, 0.8333, 0.2531], ["H", 1.0, 0.3333, 0.2531], ["O", 0.5776, 0.8606, 0.7822], ["B", 0.4371, 0.7109, 0.8475], ["N", 0.0842, 0.1949, 0.7562], ["B", 0.0597, 0.8969, 0.7893], ["B", 0.1852, 0.165, 0.7723], ["O", 0.6893, 0.74, 0.7661], ["N", 0.1338, 0.0376, 0.7845], ["B", 0.1685, 0.3543, 0.845], ["B", 0.9829, 0.3509, 0.8775], ["N", 0.4508, 0.8189, 0.8283], ["B", 0.3611, 0.8979, 0.6944], ["N", 0.6244, 0.3919, 0.9244], ["B", 0.451, 0.7523, 0.6955], ["B", 0.4695, 0.2186, 0.6471], ["B", 0.3459, 0.8432, 0.9608], ["N", 0.9125, 0.8622, 0.9125], ["B", 0.9226, 0.9469, 0.6629], ["B", 0.9454, 0.5456, 0.8788], ["N", 0.7698, 0.3483, 0.961], ["N", 0.2273, 0.8504, 0.6303], ["B", 0.5579, 0.1299, 0.8693], ["B", 0.4846, 0.6663, 0.6483], ["O", 0.2436, 0.81, 0.6811], ["B", 0.9151, 0.1198, 0.868], ["N", 0.0802, 0.6313, 0.8666], ["O", 0.6671, 0.386, 0.6228], ["O", 0.9816, 0.8271, 0.8134], ["B", 0.517, 0.2584, 0.7296], ["B", 0.8407, 0.8572, 0.8872], ["N", 0.3858, 0.5527, 0.9133], ["B", 0.8288, 0.9754, 0.8431], ["B", 0.4725, 0.7746, 0.7999], ["O", 0.3377, 0.2525, 0.8273], ["O", 0.0438, 0.7974, 0.7683], ["N", 0.1291, 0.9638, 0.9281], ["N", 0.4934, 0.9726, 0.6313], ["N", 0.5111, 0.5656, 0.6607], ["B", 0.6693, 0.0806, 0.9084], ["B", 0.0539, 0.574, 0.8041], ["B", 0.7721, 0.2181, 0.9507], ["B", 0.7191, 0.98, 0.9492], ["O", 0.1385, 0.3786, 0.6262], ["N", 0.655, 0.0655, 0.6781], ["B", 0.4703, 0.3554, 0.7752], ["O", 0.2606, 0.0912, 0.8639], ["B", 0.9932, 0.9473, 0.9366], ["O", 0.4101, 0.4105, 0.621], ["O", 0.3817, 0.6347, 0.793], ["B", 0.926, 0.7866, 0.6336], ["O", 0.0805, 0.8365, 0.8816], ["B", 0.3528, 0.5329, 0.7226], ["B", 0.5742, 0.1381, 0.6864], ["B", 0.6962, 0.8698, 0.7701], ["O", 0.9634, 0.9841, 0.9611], ["B", 0.9545, 0.4307, 0.757], ["N", 0.7449, 0.7296, 0.8726], ["B", 0.1404, 0.7782, 0.8656], ["N", 0.2457, 0.4081, 0.8183], ["B", 0.3599, 0.9816, 0.6316], ["B", 0.7065, 0.3556, 0.6474], ["N", 0.2087, 0.8434, 0.9609], ["O", 0.2027, 0.0563, 0.6875], ["O", 0.6237, 0.0644, 0.8811], ["O", 0.8661, 0.0339, 0.6683], ["O", 0.6863, 0.9782, 0.9206], ["B", 0.6794, 0.5454, 0.7972], ["O", 0.0313, 0.5267, 0.7765], ["N", 0.7817, 0.5741, 0.9597], ["O", 0.7542, 0.1483, 0.6281], ["O", 0.6227, 0.2416, 0.7133], ["O", 0.6067, 0.4763, 0.8783], ["O", 0.0493, 0.6568, 0.661], ["O", 0.0009, 0.3498, 0.7456], ["B", 0.8354, 0.7759, 0.705], ["B", 0.593, 0.3666, 0.8943], ["O", 0.2976, 0.1011, 0.9629], ["B", 0.1165, 0.3321, 0.7454], ["B", 0.4533, 0.5394, 0.9346], ["N", 0.4692, 0.7671, 0.6654], ["N", 0.3255, 0.2934, 0.7787], ["B", 0.7151, 0.435, 0.7574], ["N", 0.8154, 0.995, 0.7616], ["B", 0.8666, 0.5065, 0.9588], ["N", 0.796, 0.119, 0.9629], ["O", 0.4714, 0.9571, 0.9636], ["N", 0.7544, 0.566, 0.7707], ["N", 0.5963, 0.2122, 0.6573], ["B", 0.902, 0.3844, 0.6767], ["N", 0.4885, 0.7295, 0.6203], ["B", 0.4594, 0.4308, 0.6472], ["N", 0.8133, 0.398, 0.7458], ["B", 0.9026, 0.6857, 0.8156], ["O", 0.3874, 0.2069, 0.7187], ["N", 0.4659, 0.0599, 0.8461], ["N", 0.2447, 0.4342, 0.7336], ["O", 0.9513, 0.5954, 0.8154], ["N", 0.8322, 0.4452, 0.6613], ["B", 0.7344, 0.5969, 0.8787], ["N", 0.0965, 0.4161, 0.8585], ["N", 0.4215, 0.0458, 0.6912], ["N", 0.1686, 0.5859, 0.8197], ["O", 0.5426, 0.4482, 0.7976], ["B", 0.9382, 0.5667, 0.6437], ["N", 0.2594, 0.8719, 0.8493], ["O", 0.8864, 0.1185, 0.8383], ["O", 0.8549, 0.3142, 0.7015], ["O", 0.5601, 0.2445, 0.8813], ["O", 0.5294, 0.661, 0.8467], ["B", 0.3503, 0.5932, 0.8906], ["N", 0.8911, 0.6576, 0.6271], ["B", 0.48, 0.8354, 0.6387], ["O", 0.9366, 0.2177, 0.887], ["O", 0.1697, 0.2443, 0.8586], ["N", 0.4672, 0.6392, 0.7083], ["B", 0.1724, 0.7734, 0.6561], ["B", 0.672, 0.7442, 0.8487], ["O", 0.7552, 0.6223, 0.8195], ["B", 0.3114, 0.3293, 0.8083], ["B", 0.9443, 0.0892, 0.76], ["B", 0.7671, 0.0556, 0.6755], ["B", 0.1505, 0.683, 0.9589], ["B", 0.2578, 0.1975, 0.8504], ["B", 0.0878, 0.9458, 0.6995], ["B", 0.322, 0.0207, 0.8535], ["B", 0.6326, 0.1016, 0.6437], ["B", 0.0104, 0.8119, 0.7419], ["B", 0.5649, 0.6246, 0.6889], ["N", 0.6985, 0.2, 0.9249], ["N", 0.0138, 0.5645, 0.9623], ["B", 0.1572, 0.5693, 0.8524], ["O", 0.9058, 0.4104, 0.8858], ["N", 0.9473, 0.8847, 0.6878], ["N", 0.9472, 0.9192, 0.6346], ["N", 0.3736, 0.1184, 0.6282], ["B", 0.2182, 0.9766, 0.9504], ["O", 0.8525, 0.5902, 0.8836], ["B", 0.048, 0.8772, 0.9052], ["O", 0.1137, 0.8948, 0.7232], ["N", 0.528, 0.5202, 0.9545], ["B", 0.3335, 0.103, 0.6988], ["N", 0.2885, 0.6924, 0.9613], ["B", 0.7691, 0.3181, 0.721], ["B", 0.7682, 0.6864, 0.7562], ["O", 0.4609, 0.323, 0.6615], ["O", 0.6725, 0.856, 0.9619], ["O", 0.7045, 0.6966, 0.6928], ["O", 0.0008, 0.4935, 0.6243], ["B", 0.0544, 0.4163, 0.6384], ["B", 0.3998, 0.907, 0.8396], ["B", 0.6492, 0.5045, 0.9456], ["N", 0.3197, 0.6383, 0.8666], ["B", 0.6818, 0.3118, 0.9344], ["O", 0.733, 0.8576, 0.8302], ["O", 0.0147, 0.3817, 0.6659], ["N", 0.8658, 0.7468, 0.7324], ["B", 0.264, 0.5419, 0.8085], ["N", 0.8758, 0.9779, 0.8712], ["N", 0.5631, 0.3404, 0.754], ["O", 0.4235, 0.8397, 0.7104]]}, "structure_after_r2scan": {"lattice_angstrom": [[9.567, 5.524, 0.0], [-9.567, 5.524, 0.0], [0.0, 0.0, 47.604]], "sites_fractional": [["Ga", 0.0032, 0.5007, 0.586], ["Ga", 0.1718, 0.8346, 0.5917], ["Ga", 0.9934, 0.9967, 0.5925], ["Ga", 0.1665, 0.342, 0.5908], ["Ga", 0.3478, 0.6739, 0.5885], ["Ga", 0.3362, 0.1677, 0.592], ["Ga", 0.4927, 0.4923, 0.5877], ["Ga", 0.648, 0.822, 0.5893], ["Ga", 0.501, 0.0038, 0.5869], ["Ga", 0.6656, 0.3395, 0.587], ["Ga", 0.8367, 0.6608, 0.5892], ["Ga", 0.8213, 0.1664, 0.5913], ["N", 0.1745, 0.6699, 0.5766], ["N", 0.3317, 0.0005, 0.5753], ["N", 0.1637, 0.1678, 0.5801], ["N", 0.3312, 0.5026, 0.5746], ["N", 0.501, 0.8422, 0.5724], ["N", 0.4957, 0.3298, 0.5743], ["N", 0.6661, 0.663, 0.5777], ["N", 0.8242, 0.9957, 0.5794], ["N", 0.6633, 0.1713, 0.575], ["N", 0.8375, 0.5011, 0.5738], ["N", 0.0032, 0.8369, 0.5769], ["N", 0.9922, 0.3263, 0.5759], ["Ga", 0.169, 0.6688, 0.5351], ["Ga", 0.3327, 0.0, 0.535], ["Ga", 0.1667, 0.1668, 0.5366], ["Ga", 0.3323, 0.5002, 0.5343], ["Ga", 0.4998, 0.8345, 0.533], ["Ga", 0.4986, 0.3318, 0.5342], ["Ga", 0.6669, 0.6661, 0.5353], ["Ga", 0.8324, 0.9997, 0.5362], ["Ga", 0.6664, 0.1672, 0.5344], ["Ga", 0.8338, 0.5004, 0.5337], ["Ga", 0.0017, 0.8346, 0.5357], ["Ga", 0.9987, 0.3315, 0.535], ["N", 0.0, 0.5, 0.5214], ["N", 0.1667, 0.8333, 0.5214], ["N", 0.0, 0.0, 0.5214], ["N", 0.1667, 0.3333, 0.5214], ["N", 0.3333, 0.6667, 0.5214], ["N", 0.3333, 0.1667, 0.5214], ["N", 0.5, 0.5, 0.5214], ["N", 0.6667, 0.8333, 0.5214], ["N", 0.5, 0.0, 0.5214], ["N", 0.6667, 0.3333, 0.5214], ["N", 0.8333, 0.6667, 0.5214], ["N", 0.8333, 0.1667, 0.5214], ["Ga", 0.0, 0.5, 0.4803], ["Ga", 0.1667, 0.8333, 0.4803], ["Ga", 0.0, 0.0, 0.4803], ["Ga", 0.1667, 0.3333, 0.4803], ["Ga", 0.3333, 0.6667, 0.4803], ["Ga", 0.3333, 0.1667, 0.4803], ["Ga", 0.5, 0.5, 0.4803], ["Ga", 0.6667, 0.8333, 0.4803], ["Ga", 0.5, 0.0, 0.4803], ["Ga", 0.6667, 0.3333, 0.4803], ["Ga", 0.8333, 0.6667, 0.4803], ["Ga", 0.8333, 0.1667, 0.4803], ["N", 0.1667, 0.6667, 0.4668], ["N", 0.3333, 1.0, 0.4668], ["N", 0.1667, 0.1667, 0.4668], ["N", 0.3333, 0.5, 0.4668], ["N", 0.5, 0.8333, 0.4668], ["N", 0.5, 0.3333, 0.4668], ["N", 0.6667, 0.6667, 0.4668], ["N", 0.8333, 1.0, 0.4668], ["N", 0.6667, 0.1667, 0.4668], ["N", 0.8333, 0.5, 0.4668], ["N", 0.0, 0.8333, 0.4668], ["N", 1.0, 0.3333, 0.4668], ["Ga", 0.1667, 0.6667, 0.4257], ["Ga", 0.3333, 1.0, 0.4257], ["Ga", 0.1667, 0.1667, 0.4257], ["Ga", 0.3333, 0.5, 0.4257], ["Ga", 0.5, 0.8333, 0.4257], ["Ga", 0.5, 0.3333, 0.4257], ["Ga", 0.6667, 0.6667, 0.4257], ["Ga", 0.8333, 1.0, 0.4257], ["Ga", 0.6667, 0.1667, 0.4257], ["Ga", 0.8333, 0.5, 0.4257], ["Ga", 0.0, 0.8333, 0.4257], ["Ga", 1.0, 0.3333, 0.4257], ["N", 0.0, 0.5, 0.4123], ["N", 0.1667, 0.8333, 0.4123], ["N", 0.0, 0.0, 0.4123], ["N", 0.1667, 0.3333, 0.4123], ["N", 0.3333, 0.6667, 0.4123], ["N", 0.3333, 0.1667, 0.4123], ["N", 0.5, 0.5, 0.4123], ["N", 0.6667, 0.8333, 0.4123], ["N", 0.5, 0.0, 0.4123], ["N", 0.6667, 0.3333, 0.4123], ["N", 0.8333, 0.6667, 0.4123], ["N", 0.8333, 0.1667, 0.4123], ["Ga", 0.0, 0.5, 0.3712], ["Ga", 0.1667, 0.8333, 0.3712], ["Ga", 0.0, 0.0, 0.3712], ["Ga", 0.1667, 0.3333, 0.3712], ["Ga", 0.3333, 0.6667, 0.3712], ["Ga", 0.3333, 0.1667, 0.3712], ["Ga", 0.5, 0.5, 0.3712], ["Ga", 0.6667, 0.8333, 0.3712], ["Ga", 0.5, 0.0, 0.3712], ["Ga", 0.6667, 0.3333, 0.3712], ["Ga", 0.8333, 0.6667, 0.3712], ["Ga", 0.8333, 0.1667, 0.3712], ["N", 0.1667, 0.6667, 0.3577], ["N", 0.3333, 1.0, 0.3577], ["N", 0.1667, 0.1667, 0.3577], ["N", 0.3333, 0.5, 0.3577], ["N", 0.5, 0.8333, 0.3577], ["N", 0.5, 0.3333, 0.3577], ["N", 0.6667, 0.6667, 0.3577], ["N", 0.8333, 1.0, 0.3577], ["N", 0.6667, 0.1667, 0.3577], ["N", 0.8333, 0.5, 0.3577], ["N", 0.0, 0.8333, 0.3577], ["N", 1.0, 0.3333, 0.3577], ["H", 0.3333, 1.0, 0.3363], ["H", 0.1667, 0.1667, 0.3363], ["H", 0.3333, 0.5, 0.3363], ["H", 0.5, 0.8333, 0.3363], ["H", 0.6667, 0.6667, 0.3363], ["H", 0.6667, 0.1667, 0.3363], ["H", 0.8333, 0.5, 0.3363], ["H", 0.0, 0.8333, 0.3363], ["H", 1.0, 0.3333, 0.3363], ["Ga", 0.006, 0.5063, 0.0014], ["Ga", 0.1708, 0.8364, 0.0023], ["Ga", 0.9985, 0.9983, 0.9987], ["Ga", 0.1674, 0.3308, 0.0059], ["Ga", 0.332, 0.668, 0.9991], ["Ga", 0.3361, 0.16, 0.9995], ["Ga", 0.5063, 0.5055, 0.9955], ["Ga", 0.6703, 0.8376, 0.9988], ["Ga", 0.5019, 0.9974, 0.0016], ["Ga", 0.6785, 0.3345, 0.9995], ["Ga", 0.8282, 0.6612, 0.9977], ["Ga", 0.8317, 0.1572, 0.0002], ["N", 0.1697, 0.6686, 0.0159], ["N", 0.337, 0.9998, 0.0158], ["N", 0.1691, 0.1647, 0.0131], ["N", 0.3369, 0.5001, 0.0112], ["N", 0.501, 0.8287, 0.014], ["N", 0.5048, 0.3352, 0.01], ["N", 0.6668, 0.6679, 0.0122], ["N", 0.8372, 0.998, 0.0148], ["N", 0.6671, 0.1651, 0.0141], ["N", 0.8366, 0.5011, 0.015], ["N", 0.9979, 0.8302, 0.0119], ["N", 0.9999, 0.3324, 0.0127], ["Ga", 0.1672, 0.6672, 0.0555], ["Ga", 0.3341, 0.9998, 0.0555], ["Ga", 0.1665, 0.1642, 0.0548], ["Ga", 0.3364, 0.5026, 0.0542], ["Ga", 0.5005, 0.8327, 0.0543], ["Ga", 0.5013, 0.3342, 0.0529], ["Ga", 0.6672, 0.6675, 0.0534], ["Ga", 0.8333, 0.9991, 0.0547], ["Ga", 0.666, 0.1666, 0.0546], ["Ga", 0.8335, 0.5007, 0.0548], ["Ga", 0.9985, 0.832, 0.0536], ["Ga", 0.998, 0.3332, 0.0548], ["N", 0.0, 0.5, 0.068], ["N", 0.1667, 0.8333, 0.068], ["N", 0.0, 0.0, 0.068], ["N", 0.1667, 0.3333, 0.068], ["N", 0.3333, 0.6667, 0.068], ["N", 0.3333, 0.1667, 0.068], ["N", 0.5, 0.5, 0.068], ["N", 0.6667, 0.8333, 0.068], ["N", 0.5, 0.0, 0.068], ["N", 0.6667, 0.3333, 0.068], ["N", 0.8333, 0.6667, 0.068], ["N", 0.8333, 0.1667, 0.068], ["Ga", 0.0, 0.5, 0.1091], ["Ga", 0.1667, 0.8333, 0.1091], ["Ga", 0.0, 0.0, 0.1091], ["Ga", 0.1667, 0.3333, 0.1091], ["Ga", 0.3333, 0.6667, 0.1091], ["Ga", 0.3333, 0.1667, 0.1091], ["Ga", 0.5, 0.5, 0.1091], ["Ga", 0.6667, 0.8333, 0.1091], ["Ga", 0.5, 0.0, 0.1091], ["Ga", 0.6667, 0.3333, 0.1091], ["Ga", 0.8333, 0.6667, 0.1091], ["Ga", 0.8333, 0.1667, 0.1091], ["N", 0.1667, 0.6667, 0.1226], ["N", 0.3333, 1.0, 0.1226], ["N", 0.1667, 0.1667, 0.1226], ["N", 0.3333, 0.5, 0.1226], ["N", 0.5, 0.8333, 0.1226], ["N", 0.5, 0.3333, 0.1226], ["N", 0.6667, 0.6667, 0.1226], ["N", 0.8333, 1.0, 0.1226], ["N", 0.6667, 0.1667, 0.1226], ["N", 0.8333, 0.5, 0.1226], ["N", 0.0, 0.8333, 0.1226], ["N", 1.0, 0.3333, 0.1226], ["Ga", 0.1667, 0.6667, 0.1637], ["Ga", 0.3333, 1.0, 0.1637], ["Ga", 0.1667, 0.1667, 0.1637], ["Ga", 0.3333, 0.5, 0.1637], ["Ga", 0.5, 0.8333, 0.1637], ["Ga", 0.5, 0.3333, 0.1637], ["Ga", 0.6667, 0.6667, 0.1637], ["Ga", 0.8333, 1.0, 0.1637], ["Ga", 0.6667, 0.1667, 0.1637], ["Ga", 0.8333, 0.5, 0.1637], ["Ga", 0.0, 0.8333, 0.1637], ["Ga", 1.0, 0.3333, 0.1637], ["N", 0.0, 0.5, 0.1771], ["N", 0.1667, 0.8333, 0.1771], ["N", 0.0, 0.0, 0.1771], ["N", 0.1667, 0.3333, 0.1771], ["N", 0.3333, 0.6667, 0.1771], ["N", 0.3333, 0.1667, 0.1771], ["N", 0.5, 0.5, 0.1771], ["N", 0.6667, 0.8333, 0.1771], ["N", 0.5, 0.0, 0.1771], ["N", 0.6667, 0.3333, 0.1771], ["N", 0.8333, 0.6667, 0.1771], ["N", 0.8333, 0.1667, 0.1771], ["Ga", 0.0, 0.5, 0.2182], ["Ga", 0.1667, 0.8333, 0.2182], ["Ga", 0.0, 0.0, 0.2182], ["Ga", 0.1667, 0.3333, 0.2182], ["Ga", 0.3333, 0.6667, 0.2182], ["Ga", 0.3333, 0.1667, 0.2182], ["Ga", 0.5, 0.5, 0.2182], ["Ga", 0.6667, 0.8333, 0.2182], ["Ga", 0.5, 0.0, 0.2182], ["Ga", 0.6667, 0.3333, 0.2182], ["Ga", 0.8333, 0.6667, 0.2182], ["Ga", 0.8333, 0.1667, 0.2182], ["N", 0.1667, 0.6667, 0.2317], ["N", 0.3333, 1.0, 0.2317], ["N", 0.1667, 0.1667, 0.2317], ["N", 0.3333, 0.5, 0.2317], ["N", 0.5, 0.8333, 0.2317], ["N", 0.5, 0.3333, 0.2317], ["N", 0.6667, 0.6667, 0.2317], ["N", 0.8333, 1.0, 0.2317], ["N", 0.6667, 0.1667, 0.2317], ["N", 0.8333, 0.5, 0.2317], ["N", 0.0, 0.8333, 0.2317], ["N", 1.0, 0.3333, 0.2317], ["H", 0.3333, 1.0, 0.2531], ["H", 0.1667, 0.1667, 0.2531], ["H", 0.3333, 0.5, 0.2531], ["H", 0.5, 0.8333, 0.2531], ["H", 0.6667, 0.6667, 0.2531], ["H", 0.6667, 0.1667, 0.2531], ["H", 0.8333, 0.5, 0.2531], ["H", 0.0, 0.8333, 0.2531], ["H", 1.0, 0.3333, 0.2531], ["O", 0.5862, 0.8947, 0.7821], ["B", 0.4505, 0.7465, 0.8481], ["N", 0.0936, 0.2422, 0.7566], ["B", 0.0689, 0.9427, 0.7892], ["B", 0.1948, 0.2098, 0.772], ["O", 0.7135, 0.7868, 0.7682], ["N", 0.1438, 0.0825, 0.7841], ["B", 0.1816, 0.3913, 0.8466], ["B", 0.0024, 0.3915, 0.8806], ["N", 0.4607, 0.8506, 0.8285], ["B", 0.3816, 0.9207, 0.6943], ["N", 0.6317, 0.41, 0.9233], ["B", 0.4844, 0.7837, 0.6965], ["B", 0.4796, 0.2339, 0.6475], ["B", 0.3441, 0.8441, 0.9606], ["N", 0.9205, 0.8921, 0.9125], ["B", 0.9345, 0.9667, 0.6628], ["B", 0.966, 0.5878, 0.8822], ["N", 0.7648, 0.3545, 0.9612], ["N", 0.241, 0.8636, 0.6301], ["B", 0.5766, 0.1598, 0.8674], ["B", 0.5042, 0.6859, 0.6494], ["O", 0.2682, 0.8265, 0.6802], ["B", 0.9224, 0.1574, 0.8701], ["N", 0.0963, 0.6725, 0.8684], ["O", 0.6774, 0.4054, 0.6227], ["O", 0.9842, 0.8744, 0.8125], ["B", 0.5269, 0.2891, 0.7299], ["B", 0.8491, 0.8914, 0.8874], ["N", 0.4011, 0.5788, 0.9129], ["B", 0.8349, 0.0148, 0.8447], ["B", 0.4808, 0.8076, 0.8], ["O", 0.348, 0.2883, 0.8273], ["O", 0.0605, 0.8424, 0.769], ["N", 0.1386, 0.977, 0.9271], ["N", 0.5081, 0.9888, 0.632], ["N", 0.5212, 0.5792, 0.6617], ["B", 0.6681, 0.0917, 0.9073], ["B", 0.0631, 0.6171, 0.8062], ["B", 0.7646, 0.2235, 0.9503], ["B", 0.7182, 0.9887, 0.9481], ["O", 0.1424, 0.388, 0.6267], ["N", 0.6722, 0.0926, 0.6788], ["B", 0.4798, 0.3929, 0.7752], ["O", 0.2866, 0.1358, 0.865], ["B", 0.0053, 0.9679, 0.9362], ["O", 0.4163, 0.4251, 0.6218], ["O", 0.3865, 0.6692, 0.7931], ["B", 0.9381, 0.8041, 0.6346], ["O", 0.0827, 0.878, 0.8777], ["B", 0.3768, 0.569, 0.7235], ["B", 0.5879, 0.1631, 0.6876], ["B", 0.7098, 0.9114, 0.7712], ["O", 0.9791, 0.0064, 0.9613], ["B", 0.9667, 0.4778, 0.7574], ["N", 0.7615, 0.7643, 0.872], ["B", 0.1492, 0.8176, 0.8642], ["N", 0.2567, 0.4456, 0.8197], ["B", 0.373, 0.9953, 0.6319], ["B", 0.7172, 0.3756, 0.6477], ["N", 0.2073, 0.846, 0.9609], ["O", 0.2177, 0.077, 0.6866], ["O", 0.6326, 0.0841, 0.8798], ["O", 0.876, 0.0515, 0.6679], ["O", 0.6821, 0.9876, 0.92], ["B", 0.6893, 0.5825, 0.7972], ["O", 0.0279, 0.5653, 0.7788], ["N", 0.785, 0.5837, 0.96], ["O", 0.7674, 0.1678, 0.6284], ["O", 0.6341, 0.2727, 0.7136], ["O", 0.6292, 0.5103, 0.8779], ["O", 0.061, 0.6791, 0.662], ["O", 0.0264, 0.4114, 0.7449], ["B", 0.8515, 0.7993, 0.7049], ["B", 0.6146, 0.3973, 0.8925], ["O", 0.3011, 0.1035, 0.9634], ["B", 0.1319, 0.3796, 0.7454], ["B", 0.4616, 0.5561, 0.9339], ["N", 0.5105, 0.7985, 0.6662], ["N", 0.3359, 0.3347, 0.7789], ["B", 0.7241, 0.4731, 0.7569], ["N", 0.8252, 0.0402, 0.7626], ["B", 0.8656, 0.5124, 0.9587], ["N", 0.7938, 0.1267, 0.9622], ["O", 0.4694, 0.9571, 0.9638], ["N", 0.7642, 0.6028, 0.7707], ["N", 0.6086, 0.2324, 0.6575], ["B", 0.9119, 0.405, 0.6776], ["N", 0.4948, 0.7415, 0.6211], ["B", 0.467, 0.4449, 0.6481], ["N", 0.8238, 0.4373, 0.7454], ["B", 0.9123, 0.7332, 0.8159], ["O", 0.3967, 0.2292, 0.7187], ["N", 0.4812, 0.0933, 0.845], ["N", 0.2636, 0.4752, 0.7338], ["O", 0.9721, 0.6532, 0.8182], ["N", 0.8431, 0.4648, 0.6613], ["B", 0.7539, 0.6342, 0.8791], ["N", 0.112, 0.4544, 0.8609], ["N", 0.4362, 0.0679, 0.6921], ["N", 0.1758, 0.6208, 0.8211], ["O", 0.554, 0.4819, 0.7979], ["B", 0.9506, 0.5873, 0.6446], ["N", 0.2706, 0.9104, 0.8485], ["O", 0.8929, 0.1587, 0.8406], ["O", 0.8654, 0.3412, 0.7026], ["O", 0.5936, 0.2809, 0.879], ["O", 0.5425, 0.6956, 0.8473], ["B", 0.3665, 0.6257, 0.8906], ["N", 0.9021, 0.6746, 0.6276], ["B", 0.5002, 0.8554, 0.6398], ["O", 0.9505, 0.2557, 0.8895], ["O", 0.1868, 0.2829, 0.8603], ["N", 0.4965, 0.6698, 0.7091], ["B", 0.1881, 0.79, 0.6564], ["B", 0.6847, 0.7796, 0.8486], ["O", 0.7645, 0.6621, 0.8193], ["B", 0.3205, 0.3667, 0.8088], ["B", 0.9542, 0.1361, 0.7606], ["B", 0.7804, 0.0759, 0.6764], ["B", 0.149, 0.6839, 0.9586], ["B", 0.2743, 0.2368, 0.8511], ["B", 0.1036, 0.9665, 0.6985], ["B", 0.3392, 0.0603, 0.8529], ["B", 0.647, 0.122, 0.6449], ["B", 0.0261, 0.8475, 0.7423], ["B", 0.5841, 0.6434, 0.6894], ["N", 0.6891, 0.2054, 0.9251], ["N", 0.0125, 0.5662, 0.9628], ["B", 0.1693, 0.6065, 0.8538], ["O", 0.9339, 0.4566, 0.8915], ["N", 0.963, 0.905, 0.6869], ["N", 0.9569, 0.9359, 0.6343], ["N", 0.386, 0.1315, 0.6284], ["B", 0.2208, 0.9815, 0.9497], ["O", 0.8693, 0.6278, 0.8878], ["B", 0.0532, 0.9046, 0.9032], ["O", 0.129, 0.9163, 0.7224], ["N", 0.5315, 0.5303, 0.9546], ["B", 0.3467, 0.1244, 0.6992], ["N", 0.286, 0.6934, 0.9617], ["B", 0.7798, 0.3521, 0.7214], ["B", 0.7848, 0.7272, 0.7572], ["O", 0.4669, 0.3356, 0.6619], ["O", 0.6767, 0.8652, 0.9612], ["O", 0.7243, 0.7121, 0.6915], ["O", 0.016, 0.5142, 0.6252], ["B", 0.0628, 0.4309, 0.6393], ["B", 0.4095, 0.9399, 0.839], ["B", 0.6533, 0.5169, 0.9452], ["N", 0.3357, 0.6783, 0.8679], ["B", 0.6795, 0.3223, 0.9334], ["O", 0.7437, 0.8974, 0.8311], ["O", 0.0241, 0.3995, 0.6668], ["N", 0.881, 0.7846, 0.733], ["B", 0.2707, 0.5773, 0.8095], ["N", 0.8785, 0.0144, 0.8732], ["N", 0.5719, 0.3768, 0.7535], ["O", 0.4479, 0.8667, 0.7103]]}, "definitions": "The barrier for holes is the channel's valence edge less the insulator's, and that for electrons is the insulator's conduction edge less the channel's. By our own rule, the glass's valence edge passes over one filled level for every 20 anions, which in oxides usually puts it 0.2 to 0.7 eV under the highest, and with nitrogen can put it further. Its conduction edge passes over up to as many empty levels that are spread over fewer than ten atoms.", "notes_on_the_results": {"why_null": "Most of this design's stacks have no gap, so charge can cross their interfaces and pin the line-up. The mean barriers are left null, as are those of each stack with no gap."}, "run_times": ["r²SCAN and HSE06 on the channel's crystal (4 atoms): 11 s on 16 vCPUs (Intel Xeon).", "melt, quench and vibrations of the glass with PET-MAD, 6 runs (143 atoms): 3,389 to 4,560 s each on 4 vCPUs (AMD EPYC).", "r²SCAN relaxation of the glass in the DFT code, 6 runs (143 atoms): 222 to 706 s each on 16 vCPUs (AMD EPYC).", "levels of the glass in the DFT code, once with HSE06 and twice with dielectric-dependent PBE0, 6 runs (143 atoms): 237 to 457 s each on 16 vCPUs (AMD EPYC, Intel Xeon).", "melt and quench of the insulator on the channel with PET-MAD, 10 runs (327 atoms): 927 to 4,980 s each on 16 vCPUs (AMD EPYC, Intel Xeon).", "r²SCAN relaxation of the stack in the DFT code, 10 runs (417 atoms): 541 to 2,283 s each on 16 vCPUs (AMD EPYC, Intel Xeon)."]}